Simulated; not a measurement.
{"material": "amorphous Ga₁₇Sb₁₅Te₆₂Se₆", "nominal_atomic_percent": {"Ga": 17.0, "Sb": 15.0, "Se": 6.0, "Te": 62.0}, "how_its_cells_were_made": "A learned potential (a NEP) cooled 6 melts of about 100 atoms (starting temperature 1200 K) at 0.7 K/ps, under 0.3 GPa, and another, PET-MAD, annealed them. VASP, in r²SCAN+rVV10 without spin, then relaxed each glass's atoms and volume at 0 K. The melts were cooled under a load, which was chosen to bring six trial glasses near their measured densities. So fast a quench leaves more disorder than a real glass has, and the composition may really crystallise or unmix.", "cell": "Number 5 of 6. One cell's values scatter about the glass's.", "atoms_in_the_cell": {"Ga": 17, "Sb": 15, "Se": 6, "Te": 62}, "structure": {"method": "A learned potential's quench, last relaxed in r²SCAN+rVV10 by our DFT code.", "cubic_cell_side_angstrom": 15.054, "positions_angstrom": {"Ga": [[0.31, 9.85, 7.58], [11.6, 13.31, 14.12], [6.06, 5.23, 14.48], [9.57, 1.81, 10.26], [13.84, 6.62, 6.85], [3.2, 1.2, 9.94], [3.69, 2.17, 6.18], [7.33, 6.57, 3.29], [5.43, 0.03, 3.21], [9.15, 9.78, 9.59], [6.98, 0.03, 10.22], [1.1, 4.25, 6.43], [6.19, 4.01, 10.47], [6.25, 7.64, 11.39], [11.67, 10.18, 0.86], [9.64, 14.2, 7.48], [4.05, 9.52, 8.88]], "Sb": [[8.92, 5.52, 12.47], [0.61, 8.59, 1.2], [0.02, 14.64, 13.15], [11.92, 2.55, 5.46], [10.58, 8.87, 3.97], [2.85, 3.74, 2.85], [4.21, 10.57, 12.29], [12.1, 9.51, 11.92], [13.7, 0.48, 2.24], [7.92, 12.85, 2.08], [4.17, 9.09, 2.97], [13.56, 4.82, 10.41], [0.47, 3.61, 12.26], [11.15, 2.05, 13.7], [13.87, 11.93, 4.19]], "Se": [[14.74, 12.73, 1.97], [0.33, 6.02, 5.13], [6.97, 7.28, 13.72], [10.77, 3.56, 11.43], [8.77, 0.23, 11.9], [7.2, 6.07, 9.86]], "Te": [[3.73, 2.23, 14.18], [7.58, 4.48, 1.49], [0.59, 1.05, 10.71], [13.78, 13.59, 8.34], [12.64, 6.67, 13.01], [3.36, 8.31, 0.29], [6.71, 13.23, 4.79], [12.82, 3.22, 2.89], [9.98, 4.99, 0.14], [10.62, 7.67, 10.13], [3.78, 0.13, 7.67], [3.52, 5.02, 14.81], [14.95, 9.2, 10.19], [3.69, 7.86, 11.0], [6.98, 3.33, 12.89], [11.47, 12.15, 7.5], [4.8, 12.94, 14.32], [0.38, 6.61, 9.17], [9.12, 2.58, 4.93], [1.52, 10.7, 13.33], [10.67, 11.88, 10.34], [9.34, 14.77, 4.89], [7.19, 10.05, 11.21], [9.49, 5.71, 4.55], [11.06, 11.61, 3.04], [12.42, 14.87, 12.14], [5.79, 9.42, 6.86], [3.05, 13.93, 3.27], [7.44, 13.24, 8.47], [4.82, 6.45, 4.01], [8.12, 8.92, 2.48], [7.35, 2.34, 8.84], [11.22, 0.96, 8.48], [13.1, 9.04, 6.52], [9.87, 6.91, 7.11], [6.99, 0.26, 1.16], [0.42, 12.42, 11.42], [14.76, 3.1, 8.29], [13.32, 11.36, 14.28], [3.68, 11.87, 9.87], [3.52, 3.9, 10.03], [9.34, 12.3, 13.17], [4.07, 11.9, 4.99], [0.17, 5.76, 1.34], [6.2, 11.04, 0.7], [13.24, 14.69, 4.88], [9.84, 9.66, 14.03], [2.07, 1.56, 1.26], [3.75, 4.62, 7.34], [12.38, 7.95, 1.98], [0.79, 12.34, 6.98], [11.87, 4.9, 7.41], [5.34, 2.55, 4.14], [0.26, 6.46, 13.67], [11.15, 14.9, 1.11], [13.84, 2.79, 14.39], [1.38, 2.16, 4.84], [1.45, 9.27, 3.77], [2.33, 12.51, 0.57], [4.81, 0.2, 11.68], [2.49, 8.48, 7.02], [8.56, 9.89, 7.01]]}}, "density": {"method": "The volume that VASP's r²SCAN+rVV10 gave after the learned potential's quench.", "known_error": "It was about 4% under the measured density in 32 chalcogenide glasses and films.", "g_per_cm3": 5.55}, "thermal_conductivity": {"method": "Calculated by the harmonic theory of Allen and Feldman, in r²SCAN+rVV10 without spin, by our plane-wave PAW DFT code. That relaxed the cell's atoms again at its volume, to 0.003 eV/Å, and found its force constants by perturbation theory, at 420 eV and Γ. They were interpolated to 4×4×4 wavevectors, with the long-ranged forces of the Born charges. A mode's diffusivity sums its couplings to the others by the heat flux, and we gave that sum's delta function a Gaussian's standard deviation of 0.29 meV, which is four spacings of the lower half of the modes. The modes have Bose–Einstein statistics, and the structure is frozen at every temperature. Anharmonicity, the long free paths of sound waves, any electrons' heat and a film's interfaces are left out.", "known_error": "It usually reads low, and it failed its check on changes. For about 35 chalcogenide glasses and films at room temperature, it gave a median of about 0.75 of the measured value, and 0.6 to 1.15 for eight in ten. Most bulk selenides read about 0.7, as did Ge₂Sb₂Te₅, the best-measured film, while one laboratory's films and two Te-rich glasses mostly read high. It followed the changes among bulk Ge–Ga–Se glasses, but among like tellurides it did worse than assuming none. Other temperatures are unchecked, and many such glasses soften or crystallise below 600 K.", "cautions": ["Some of these results are doubtful; see the notes after them."], "at_300_k_w_per_m_k": 0.151, "along_x_y_and_z_at_300_k_w_per_m_k": [0.136, 0.173, 0.145], "by_temperature_w_per_m_k": {"100 K": 0.142, "150 K": 0.148, "200 K": 0.15, "250 K": 0.151, "300 K": 0.151, "400 K": 0.152, "500 K": 0.152, "600 K": 0.152}, "notes_on_the_results": {"cautions": ["In this cell, some interpolated modes away from Γ are imaginary, and are left out.", "In this cell, halving or doubling the Gaussian changes the value at 300 K by 11%.", "In this cell, halving or doubling the Gaussian changes the value at 100 K by 12%."]}}, "dielectric_response": {"method": "Perturbation theory in r²SCAN+rVV10 by our DFT code, on one shifted k-point, with the ions' part from the harmonic modes at Γ. One soft mode can dominate that part in a cell.", "known_error": "These weren't checked against measurements, and defect levels in a quenched cell's gap can inflate them. In 99 chalcogenide cells the electronic constant was a median 6% above that of a method in VASP, and the static one 9%. In this cell, the program warned that the k-points may be too few for this response.", "electronic_dielectric_constant": 15.4, "static_dielectric_constant": 35.0, "mean_born_charges_e": {"Ga": 2.44, "Sb": 3.34, "Se": -2.66, "Te": -1.22}}, "run_times": ["r²SCAN+rVV10 relaxation, perturbation theory with a field and Allen–Feldman sums in our DFT code (100 atoms): 4,249 s on 16 vCPUs (AMD EPYC)."]}